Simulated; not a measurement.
{"material": "BaHf₀.₅Ti₀.₅O₃/PbZr₀.₂₅Hf₀.₇₅O₃ on BaHf₀.₅Ti₀.₅O₃(001)", "family": "junctions of perovskite oxides", "design": {"substrate": "BaHf0.5Ti0.5O3", "face": "001", "first": "BaHf0.5Ti0.5O3", "second": "PbZr0.25Hf0.75O3"}, "junction": "BaHf₀.₅Ti₀.₅O₃/PbZr₀.₂₅Hf₀.₇₅O₃ on BaHf₀.₅Ti₀.₅O₃(001)", "structure": "perovskite", "substrate": "BaHf₀.₅Ti₀.₅O₃", "face": "(001)", "method": {"program": "dft", "version": "0.2.0 for most permittivities and relaxations of superlattices", "settings": "PAW at 520 eV. Each layer is relaxed in r²SCAN as a strained bulk crystal. Its band edges are those of a dielectric-dependent hybrid, which is PBE0 with its share of exact exchange set once to the inverse of the layer's electronic permittivity in r²SCAN. r²SCAN adds the shifts from a finer k-mesh and from spin–orbit coupling. The potentials at the atoms of an r²SCAN superlattice line up the two layers, whose middles are held while the interfaces relax, and the barriers are the mean of its two interfaces'."}, "check_against_measurements": {"summary": "The barrier for holes was compared with five measured junctions (Schafranek et al., 2011; Treske et al., 2015; Baniecki et al., 2017; Kim et al., 2019; Hoffmann et al., 2026), which are too few for a verdict. Two of the five are photoemission values that their authors think 0.3 and 0.4 eV too small, and two more junctions were left out since laboratories disagree. Its mean error was 0.58 eV in a value, more than the measured values' mean size of 0.34 eV, and 0.43 eV in a change between two junctions, which beats predicting no change (0.73 eV) only through one of the five. Two barriers calculated as 1.1 eV were measured as 0.16 and 0.30 eV, and one calculated as −0.54 eV as 0.15 eV. HSE06, which hadn't been chosen beforehand, did better on the same five, with 0.37 eV in a value and 0.16 eV in a change. The barrier for electrons did worse than predicting no change, with a mean error of 1.2 eV on six junctions, whose values were derived from valence offsets and gaps, or from tunnelling fits that their authors call underestimates (Kim et al., 2017 and 2019; Cho et al., 2021). Alloys and the gaps are unchecked.", "properties": {"barrier for holes": {"bar": "missed, with too few cases, an error in a change of 0.43 eV, against a bar of 0.35 and 0.73 for predicting no change, and an error in a value of 0.58 eV, against a bar of 0.17", "least_change_taken_as_resolved": "0.75 eV"}}, "failed": {"barrier for electrons": "an error in a change of 0.83 eV, against a bar of 0.13 and 0.27 for predicting no change"}}, "warnings": "An alloy is one small ordered cell, the interfaces are undoped, and the atoms don't vibrate. Whether a layer could be grown, or would relax its strain, separate or take another structure, is untested. Each bulk layer keeps a centre of inversion, so a ferroelectric is calculated unpolarised. The superlattice's free planes can polarise. In five junctions with a titanate, barring their moves in the plane changed the r²SCAN line-up by up to 0.05 eV. Relaxed in the DFT code's r²SCAN, eleven alloys' lattice constants lay from 0.1% below to 0.8% above the interpolated ones, so an alloy's strains can be out by that much. Two B cations in equal amounts are in rock-salt order, whose gap may be far from a random alloy's. The layers share an AO plane at one interface and a BO₂ plane at the other, and the barriers are the mean of the two. Those planes leave no charge even where the cations' valences differ, so any electron gas is left out.", "definitions": "The barrier for electrons is the second layer's conduction edge less the first's, and that for holes is the first's valence edge less the second's. Of the four methods, the last is the result, and the only one that the check against measurements speaks of. The substrate only sets the lattice in the plane. Strain is positive under tension, against a lattice that in an alloy is interpolated linearly between calculated ones.", "barriers_from_the_first_layer_into_the_second_eV": {"r²SCAN": {"electrons": 0.825, "holes": -0.482}, "HSE06": {"electrons": 0.584, "holes": -0.759}, "dielectric-dependent hybrid": {"electrons": 0.534, "holes": -0.833}, "that hybrid with spin–orbit coupling": {"electrons": 0.17, "holes": -0.82}}, "calculated_alignment": "staggered (type II)", "layers": [{"material": "BaHf₀.₅Ti₀.₅O₃", "is_an_ordered_model_of_an_alloy": true, "strains_along_the_cell_vectors_in_the_plane_percent": [0.0, 0.0], "principal_strains_in_the_plane_percent": [0.0, 0.0], "strain_along_the_growth_percent": -0.14, "mean_bonds_A": {"Hf–O": 2.094, "Ti–O": 1.99}, "mean_B_O_B_angles_degrees": {"in the plane": 180.0, "across the plane": 180.0}, "electronic_permittivity_r2scan": 5.04, "share_of_exact_exchange": 0.198, "orbitals_of_the_edges_r2scan": {"valence": {"O 2p": 1.0}, "conduction": {"O 2p": 0.021, "Hf 5d": 0.252, "Ti 3d": 0.725}}, "gap_eV": {"r²SCAN": 2.891, "HSE06": 3.982, "dielectric-dependent hybrid": 4.246, "that hybrid with spin–orbit coupling": 4.217}, "structure_before_relaxing_A": {"symbols": ["O", "O", "O", "O", "O", "O", "O", "O", "O", "O", "O", "O", "Hf", "Ti", "Ti", "Hf", "Ba", "Ba", "Ba", "Ba"], "cell": [[5.778, 0.0, 0.0], [0.0, 5.778, 0.0], [0.0, 0.0, 8.171]], "positions": [[1.30005, 1.58895, -0.204283], [4.18905, 1.30005, 0.204283], [1.58895, 4.47795, -0.204283], [4.47795, 4.18905, 0.204283], [0.288888, 0.0, 2.04275], [2.600112, 2.889, 2.04275], [1.30005, 1.58895, 4.289783], [4.18905, 1.30005, 3.881217], [1.58895, 4.47795, 4.289783], [4.47795, 4.18905, 3.881217], [-0.288888, 0.0, 6.12825], [3.177888, 2.889, 6.12825], [0.0, 0.0, 0.0], [2.889, 2.889, 0.0], [0.0, 0.0, 4.0855], [2.889, 2.889, 4.0855], [2.889, 0.0, 2.04275], [0.0, 2.889, 2.04275], [2.889, 0.0, 6.12825], [0.0, 2.889, 6.12825]]}, "structure_after_relaxing_A": {"symbols": ["O", "O", "O", "O", "O", "O", "O", "O", "O", "O", "O", "O", "Hf", "Ti", "Ti", "Hf", "Ba", "Ba", "Ba", "Ba"], "cell": [[5.778, 0.0, 0.0], [0.0, 5.778, 0.0], [0.000315, 0.0, 8.159659]], "positions": [[1.48122, 1.480787, 8.159056], [4.297213, 1.480911, 0.000576], [1.481102, 4.297089, 8.159083], [4.297095, 4.297213, 0.000603], [0.000935, -1.6e-05, 2.092254], [2.888222, 2.888984, 1.987575], [1.40837, 1.408089, 4.080405], [4.370063, 1.408213, 4.079227], [1.408252, 4.369787, 4.080432], [4.369945, 4.369911, 4.079254], [5.77738, 1.6e-05, 6.067405], [2.890092, 2.889016, 6.172083], [0.0, 0.0, -0.0], [2.889, 2.889, -0.0], [0.000157, 0.0, 4.079829], [2.889157, 2.889, 4.079829], [2.889064, 1.9e-05, 2.039923], [9.3e-05, 2.889019, 2.039907], [2.889251, -1.9e-05, 6.119736], [0.000221, 2.888981, 6.119752]]}}, {"material": "PbZr₀.₂₅Hf₀.₇₅O₃", "is_an_ordered_model_of_an_alloy": true, "strains_along_the_cell_vectors_in_the_plane_percent": [-0.76, -0.76], "principal_strains_in_the_plane_percent": [-0.76, -0.76], "strain_along_the_growth_percent": 0.61, "mean_bonds_A": {"Zr–O": 2.099, "Hf–O": 2.086}, "mean_B_O_B_angles_degrees": {"in the plane": 157.7, "across the plane": 160.0}, "electronic_permittivity_r2scan": 5.82, "share_of_exact_exchange": 0.172, "orbitals_of_the_edges_r2scan": {"valence": {"O 2p": 0.762, "Pb 6s": 0.23}, "conduction": {"O 2s": 0.152, "O 2p": 0.089, "Zr 4d": 0.018, "Hf 5s": 0.009, "Hf 6s": 0.008, "Hf 5d": 0.033, "Pb 6p": 0.689}}, "gap_eV": {"r²SCAN": 3.234, "HSE06": 3.806, "dielectric-dependent hybrid": 3.947, "that hybrid with spin–orbit coupling": 3.567}, "structure_before_relaxing_A": {"symbols": ["O", "O", "O", "O", "O", "O", "O", "O", "O", "O", "O", "O", "Zr", "Hf", "Hf", "Hf", "Pb", "Pb", "Pb", "Pb"], "cell": [[5.778, 0.0, 0.0], [0.0, 5.778, 0.0], [0.0, 0.0, 8.27056]], "positions": [[1.30005, 1.58895, -0.206778], [4.18905, 1.30005, 0.206778], [1.58895, 4.47795, -0.206778], [4.47795, 4.18905, 0.206778], [0.288881, 0.0, 2.06764], [2.600119, 2.889, 2.06764], [1.30005, 1.58895, 4.342058], [4.18905, 1.30005, 3.928502], [1.58895, 4.47795, 4.342058], [4.47795, 4.18905, 3.928502], [-0.288881, 0.0, 6.20292], [3.177881, 2.889, 6.20292], [0.0, 0.0, 0.0], [2.889, 2.889, 0.0], [0.0, 0.0, 4.13528], [2.889, 2.889, 4.13528], [2.889, 0.0, 2.06764], [0.0, 2.889, 2.06764], [2.889, 0.0, 6.20292], [0.0, 2.889, 6.20292]]}, "structure_after_relaxing_A": {"symbols": ["O", "O", "O", "O", "O", "O", "O", "O", "O", "O", "O", "O", "Zr", "Hf", "Hf", "Hf", "Pb", "Pb", "Pb", "Pb"], "cell": [[5.778, 0.0, 0.0], [0.0, 5.778, 0.0], [0.000334, -0.00394, 8.283632]], "positions": [[1.220151, 1.675032, 8.018015], [4.095997, 1.219707, 0.262441], [1.682337, 4.554352, 8.021191], [4.558183, 4.099028, 0.265617], [0.36524, 0.041577, 2.079446], [2.529924, 2.93171, 2.070797], [1.245463, 1.640718, 4.408121], [4.135206, 1.246069, 3.875574], [1.643128, 4.52799, 4.408057], [4.532871, 4.133342, 3.875511], [5.413094, -0.045517, 6.204186], [3.24841, 2.842349, 6.212835], [-0.0, -0.0, -0.0], [2.889, 2.889, 0.0], [0.000167, -0.00197, 4.141816], [2.889167, 2.88703, 4.141816], [2.902327, -0.082856, 2.075749], [-0.014752, 2.809801, 2.078453], [2.876007, 0.078915, 6.207882], [0.015086, 2.964259, 6.205179]]}}], "superlattice": {"thicknesses_A": {"BaHf₀.₅Ti₀.₅O₃": 22.4, "PbZr₀.₂₅Hf₀.₇₅O₃": 26.9}, "atoms_held": [1, 3, 6, 8, 11, 14, 17, 20, 23, 26, 29, 31, 34, 36, 39, 42, 45, 48, 51, 53, 56, 59, 63, 66, 70, 73, 76, 79, 82, 85, 89, 92, 95, 98, 102, 105, 108, 111, 115, 118], "structure_before_relaxing_A": {"symbols": ["O", "O", "O", "O", "O", "O", "O", "O", "O", "O", "O", "O", "O", "O", "O", "O", "O", "O", "O", "O", "O", "O", "O", "O", "O", "O", "O", "O", "O", "O", "O", "O", "O", "Hf", "Hf", "Hf", "Ti", "Ti", "Ti", "Ti", "Ti", "Hf", "Hf", "Hf", "Ba", "Ba", "Ba", "Ba", "Ba", "Ba", "Ba", "Ba", "Ba", "Ba", "Ba", "O", "O", "O", "O", "O", "O", "O", "O", "O", "O", "O", "O", "O", "O", "O", "O", "O", "O", "O", "O", "O", "O", "O", "O", "O", "O", "O", "O", "O", "O", "O", "O", "O", "O", "O", "O", "O", "O", "O", "Zr", "Zr", "Zr", "Hf", "Hf", "Hf", "Hf", "Hf", "Hf", "Hf", "Hf", "Hf", "Hf", "Pb", "Pb", "Pb", "Pb", "Pb", "Pb", "Pb", "Pb", "Pb", "Pb", "Pb", "Pb", "Pb"], "cell": [[5.778, 0.0, 0.0], [0.0, 5.778, 0.0], [0.001952, -0.012805, 49.360866]], "positions": [[1.482857, 1.467982, 49.360263], [1.48122, 1.480787, 8.159056], [1.481535, 1.480787, 16.318715], [4.297528, 1.480911, 8.160235], [4.297843, 1.480911, 16.319894], [1.482739, 4.284284, 49.36029], [1.481102, 4.297089, 8.159083], [1.481417, 4.297089, 16.318742], [4.29741, 4.297213, 8.160262], [4.297725, 4.297213, 16.319921], [0.000935, -1.6e-05, 2.092254], [0.00125, -1.6e-05, 10.251913], [0.001565, -1.6e-05, 18.411572], [2.888222, 2.888984, 1.987575], [2.888537, 2.888984, 10.147234], [2.888852, 2.888984, 18.306893], [1.40837, 1.408089, 4.080405], [1.408685, 1.408089, 12.240064], [1.409, 1.408089, 20.399723], [4.370063, 1.408213, 4.079227], [4.370378, 1.408213, 12.238886], [4.370693, 1.408213, 20.398545], [1.408252, 4.369787, 4.080432], [1.408567, 4.369787, 12.240091], [1.408882, 4.369787, 20.39975], [4.369945, 4.369911, 4.079254], [4.37026, 4.369911, 12.238913], [4.370575, 4.369911, 20.398572], [5.77738, 1.6e-05, 6.067405], [5.777695, 1.6e-05, 14.227064], [2.890092, 2.889016, 6.172083], [2.890407, 2.889016, 14.331742], [2.890722, 2.889016, 22.491401], [0.0, -0.0, 0.0], [5.778315, -0.0, 8.159659], [5.77863, -0.0, 16.319318], [2.889315, 2.889, 8.159659], [2.88963, 2.889, 16.319318], [5.778157, -0.0, 4.079829], [5.778472, -0.0, 12.239488], [5.778787, -0.0, 20.399147], [2.889157, 2.889, 4.079829], [2.889472, 2.889, 12.239488], [2.889787, 2.889, 20.399147], [2.889064, 1.9e-05, 2.039923], [2.889379, 1.9e-05, 10.199582], [2.889694, 1.9e-05, 18.359241], [9.3e-05, 2.889019, 2.039907], [0.000408, 2.889019, 10.199566], [5.778723, 2.889019, 18.359225], [2.889251, -1.9e-05, 6.119736], [2.889566, -1.9e-05, 14.279395], [5.778221, 2.888981, 6.119752], [5.778536, 2.888981, 14.279411], [5.778851, 2.888981, 22.43907], [1.220767, 1.677987, 24.244353], [1.221101, 1.674047, 32.527985], [1.221435, 1.670107, 40.811617], [4.096947, 1.218722, 24.772411], [4.097281, 1.214782, 33.056043], [4.097615, 1.210842, 41.339675], [4.095997, 1.219707, 0.262441], [1.682953, 4.557307, 24.247529], [1.683287, 4.553367, 32.531161], [1.683621, 4.549427, 40.814793], [4.559133, 4.098043, 24.775587], [4.559467, 4.094103, 33.059219], [4.559801, 4.090163, 41.342851], [4.558183, 4.099028, 0.265617], [0.36619, 0.040592, 26.589416], [0.366524, 0.036652, 34.873048], [0.366858, 0.032712, 43.15668], [2.530874, 2.930725, 26.580767], [2.531208, 2.926785, 34.864399], [2.531542, 2.922845, 43.148031], [1.246413, 1.639733, 28.918091], [1.246747, 1.635793, 37.201723], [1.247081, 1.631853, 45.485355], [4.136156, 1.245084, 28.385544], [4.13649, 1.241144, 36.669176], [4.136824, 1.237204, 44.952808], [1.644078, 4.527005, 28.918027], [1.644412, 4.523065, 37.201659], [1.644746, 4.519125, 45.485291], [4.533821, 4.132357, 28.385481], [4.534155, 4.128417, 36.669113], [4.534489, 4.124477, 44.952745], [5.41371, 5.735438, 22.430524], [5.414044, 5.731498, 30.714156], [5.414378, 5.727558, 38.997788], [5.414712, 5.723618, 47.28142], [3.24936, 2.841364, 30.722805], [3.249694, 2.837424, 39.006437], [3.250028, 2.833484, 47.290069], [5.77895, -0.000985, 24.50997], [5.779284, -0.004925, 32.793602], [5.779618, -0.008865, 41.077234], [2.88995, 2.888015, 24.50997], [2.890284, 2.884075, 32.793602], [2.890618, 2.880135, 41.077234], [2.889, 2.889, 0.0], [5.779117, -0.002955, 28.651786], [5.779451, -0.006895, 36.935418], [5.779785, -0.010835, 45.21905], [2.890117, 2.886045, 28.651786], [2.890451, 2.882105, 36.935418], [2.890785, 2.878165, 45.21905], [2.903277, 5.694159, 26.585719], [2.903611, 5.690219, 34.869351], [2.903945, 5.686279, 43.152983], [5.764198, 2.808816, 26.588423], [5.764532, 2.804876, 34.872055], [5.764866, 2.800936, 43.155687], [2.876623, 0.08187, 22.43422], [2.876957, 0.07793, 30.717852], [2.877291, 0.07399, 39.001484], [2.877625, 0.07005, 47.285116], [0.016036, 2.963274, 30.715149], [0.01637, 2.959334, 38.998781], [0.016704, 2.955394, 47.282413]]}, "structure_after_relaxing_A": {"symbols": ["O", "O", "O", "O", "O", "O", "O", "O", "O", "O", "O", "O", "O", "O", "O", "O", "O", "O", "O", "O", "O", "O", "O", "O", "O", "O", "O", "O", "O", "O", "O", "O", "O", "Hf", "Hf", "Hf", "Ti", "Ti", "Ti", "Ti", "Ti", "Hf", "Hf", "Hf", "Ba", "Ba", "Ba", "Ba", "Ba", "Ba", "Ba", "Ba", "Ba", "Ba", "Ba", "O", "O", "O", "O", "O", "O", "O", "O", "O", "O", "O", "O", "O", "O", "O", "O", "O", "O", "O", "O", "O", "O", "O", "O", "O", "O", "O", "O", "O", "O", "O", "O", "O", "O", "O", "O", "O", "O", "O", "Zr", "Zr", "Zr", "Hf", "Hf", "Hf", "Hf", "Hf", "Hf", "Hf", "Hf", "Hf", "Hf", "Pb", "Pb", "Pb", "Pb", "Pb", "Pb", "Pb", "Pb", "Pb", "Pb", "Pb", "Pb", "Pb"], "cell": [[5.778, 0.0, 0.0], [0.0, 5.778, 0.0], [0.001952, -0.012805, 49.360866]], "positions": [[1.294917, 1.594342, 49.216334], [1.48122, 1.480787, 8.159056], [1.478631, 1.480909, 16.306333], [4.297528, 1.480911, 8.160235], [4.297839, 1.480465, 16.321874], [1.596879, 4.488085, 49.215356], [1.481102, 4.297089, 8.159083], [1.480044, 4.298123, 16.303269], [4.29741, 4.297213, 8.160262], [4.297135, 4.29749, 16.31907], [0.06849, 0.007618, 2.101176], [0.00125, -1.6e-05, 10.251913], [0.017472, -0.009295, 18.402991], [2.807084, 2.899392, 2.0421], [2.888537, 2.888984, 10.147234], [2.860165, 2.890052, 18.289913], [1.415833, 1.39542, 4.127158], [1.408685, 1.408089, 12.240064], [1.384785, 1.397809, 20.391568], [4.374549, 1.419227, 4.07453], [4.370378, 1.408213, 12.238886], [4.355833, 1.405798, 20.327655], [1.39098, 4.360489, 4.127214], [1.408567, 4.369787, 12.240091], [1.376986, 4.355697, 20.41676], [4.356948, 4.378891, 4.075032], [4.37026, 4.369911, 12.238913], [4.347109, 4.36628, 20.354303], [5.762185, 0.001018, 6.076828], [5.777695, 1.6e-05, 14.227064], [2.897109, 2.890291, 6.191722], [2.890407, 2.889016, 14.331742], [2.979225, 2.737698, 22.439396], [-0.010087, 0.02605, -0.027882], [5.778315, 0.0, 8.159659], [5.781176, 0.00325, 16.310106], [2.889315, 2.889, 8.159659], [2.885533, 2.894085, 16.311538], [5.796303, -0.003478, 4.085235], [5.778472, 0.0, 12.239488], [5.817861, 0.028947, 20.376094], [2.889376, 2.886481, 4.107664], [2.889472, 2.889, 12.239488], [2.910359, 2.923785, 20.378443], [2.896061, -0.005324, 2.088169], [2.889379, 1.9e-05, 10.199582], [2.901228, 0.012136, 18.351864], [-0.003312, 2.883102, 2.088272], [0.000408, 2.889019, 10.199566], [5.777474, 2.897728, 18.33757], [2.894038, -0.000923, 6.135466], [2.889566, -1.9e-05, 14.279395], [5.777066, 2.887695, 6.135616], [5.778536, 2.888981, 14.279411], [5.813579, 2.9309, 22.382449], [1.20657, 1.683195, 24.490672], [1.221101, 1.674047, 32.527985], [1.229847, 1.66192, 40.806237], [4.08071, 1.174006, 24.601967], [4.097281, 1.214782, 33.056043], [4.095947, 1.209311, 41.324929], [4.170945, 1.292847, 0.092486], [1.702192, 4.553612, 24.275452], [1.683287, 4.553367, 32.531161], [1.676139, 4.54211, 40.808683], [4.585664, 4.06426, 24.641919], [4.559467, 4.094103, 33.059219], [4.562681, 4.087994, 41.326358], [4.497863, 4.181055, 0.090886], [0.316766, -0.18925, 26.589621], [0.366524, 0.036652, 34.873048], [0.342442, 0.002327, 43.143855], [2.624257, 3.056519, 26.595924], [2.531208, 2.926785, 34.864399], [2.556268, 2.90414, 43.129151], [1.257161, 1.636869, 28.852475], [1.246747, 1.635793, 37.201723], [1.220983, 1.659218, 45.425817], [4.130653, 1.232859, 28.409995], [4.13649, 1.241144, 36.669176], [4.089506, 1.184165, 44.99103], [1.663175, 4.538609, 28.92155], [1.644412, 4.523065, 37.201659], [1.675321, 4.547629, 45.429099], [4.564228, 4.109822, 28.463391], [4.534155, 4.128417, 36.669113], [4.584764, 4.073317, 44.993159], [5.591388, 5.804379, 22.374057], [5.439602, 5.693022, 30.714876], [5.414378, 5.727558, 38.997788], [5.468721, 5.684131, 47.259622], [3.251753, 2.87183, 30.731587], [3.249694, 2.837424, 39.006437], [3.209972, 2.79496, 47.242888], [5.823679, 0.003761, 24.497527], [5.779284, -0.004925, 32.793602], [5.776781, -0.001961, 41.064526], [2.88474, 2.881, 24.532739], [2.890284, 2.884075, 32.793602], [2.89403, 2.885621, 41.060637], [2.896264, 2.9152, -0.055593], [5.76421, 0.021281, 28.658528], [5.779451, -0.006895, 36.935418], [5.800054, 0.006653, 45.199131], [2.904898, 2.880582, 28.672476], [2.890451, 2.882105, 36.935418], [2.870741, 2.892955, 45.185098], [2.840468, 5.652501, 26.558243], [2.903611, 5.690219, 34.869351], [2.897661, 5.726051, 43.14304], [5.788985, 2.990616, 26.581265], [5.764532, 2.804876, 34.872055], [5.767787, 2.849592, 43.145485], [3.091004, 0.141013, 22.372657], [2.859928, 0.043789, 30.711321], [2.877291, 0.07399, 39.001484], [2.949669, 0.153598, 47.275828], [-0.002794, 3.013807, 30.702172], [0.01637, 2.959334, 38.998781], [-0.057573, 3.049121, 47.276158]]}}, "run_times": ["r²SCAN relaxation of a strained layer in the DFT code, 4 runs (20 atoms): 45 to 69 s each on 16 vCPUs (AMD EPYC, Intel Xeon).", "r²SCAN bands and permittivity of a strained layer in the DFT code, 2 runs (20 atoms): 69 to 145 s each on 16 vCPUs (AMD EPYC).", "r²SCAN, HSE06, dielectric-dependent hybrid and spin–orbit levels of a strained layer in the DFT code, 2 runs (20 atoms): 243 to 410 s each on 16 vCPUs (Intel Xeon).", "r²SCAN relaxation of the superlattice (120 atoms): 671 s on 16 vCPUs (Intel Xeon)."]}